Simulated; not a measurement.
{"formula": "Cu2ScTe3", "space_group": "P2_1/m", "property": "optical response and colour of a metal", "method": {"name": "r²SCAN+rVV10", "program": "dft", "known_error": "In our tests on 21 metals, its reflectance near 633 nm missed the measured one by 4 percentage points in the median, but by 19 to 28 in copper, TiN and AuAl₂, and in an earlier test by 38 in VN."}, "notes": ["The spectrum is that of independent particles, without local fields or spin–orbit coupling. The free electrons' damping isn't calculated, but taken as 0.1 eV. The transitions between bands are smeared by 0.1 eV, and their lifetimes, which would smooth peaks and dips, are left out.", "A reflectance is a flat surface's at normal incidence, and the colour is that of its mirror reflection in daylight. They and ε are means over polarisations. The film is free-standing and has that mean ε, and the sunlight is AM1.5G. The sphere is far smaller than the wavelength, and a value for a range is a mean over photon energy.", "r²SCAN+rVV10 puts the filled d bands of Cu too high, so any transitions from them begin too low, in a true metal by some tenths of an eV. Local fields would change ε most for light polarised perpendicular to its layers.", "The lowest plasmon is taken as the first energy at which ε₁ rises through zero with an ε₂ under 2, or under 5 if that zero is sharp. The strongest peak of energy loss can lie far higher. Over 8 eV ε₁ often grazes zero, so the plasmon can be many eV wide, and another zero could have counted. Its energy hasn't been tested against measurement."], "structure": {"cell": {"a": 7.519, "b": 3.97, "c": 10.538, "beta": 104.38}, "sites": [["Cu", "2e", 0.0463, 0.25, 0.4221], ["Cu", "2e", 0.5829, 0.25, 0.0821], ["Sc", "2e", 0.2111, 0.25, 0.702], ["Te", "2e", 0.5846, 0.25, 0.8366], ["Te", "2e", 0.7336, 0.25, 0.5011], ["Te", "2e", 0.945, 0.25, 0.1656]], "relaxed_in": "r²SCAN+rVV10", "starting_structure": "a calculated one from the Alexandria database"}, "values": {"unscreened_plasma_energy_of_free_electrons_eV": 2.49, "least_unscreened_plasma_energy_over_polarisations_eV": 1.38, "polarisation_of_plasmon_and_onset": "in the direction in which the crystal conducts best", "lowest_plasmon_eV": 16.04, "interband_onset_eV": null, "reflectance_percent": {"450 nm": 35, "550 nm": 30, "633 nm": 26, "650 nm": 25}, "permittivity_at_633_nm": {"ε1": 8.6, "ε2": 3.2}, "interband_ε2": {"0.5 eV": 21, "0.75 eV": 11, "1 eV": 4.9, "1.25 eV": 3.3, "1.5 eV": 2.7, "2 eV": 3.3, "3 eV": 10, "5 eV": 7.3}, "colour_CIELAB": {"L*": 62, "a*": -1, "b*": -6, "C*": 6}, "sunlight_absorbed_by_an_opaque_piece_percent": 67, "daylight_through_a_10_nm_film_percent": 53, "width_of_hyperbolic_range_eV": 0.03, "absorption_of_a_small_sphere_in_water_um2_per_um3": {"400 to 700 nm": 8.2, "700 to 1350 nm": 10}, "mean_interband_ε2_from_800_to_2500_nm": 7.5}, "ground_state": {"method": "r²SCAN+rVV10", "program": "dft", "energy_above_hull_meV_per_atom": 32, "magnetic_order": "none"}, "notes_on_the_results": {"notes": ["The free electrons' plasma energy is 2.49 eV (3.5 along b, 2.1 at 48° from a and 1.4 at 33° from c). The plasmon is given for light polarised in the direction in which the crystal conducts best. That polarisation's ε₁ first rises through zero at 1.45 eV, but with an ε₂ of 3.6 that is too damped to count as a plasmon. With such a loss a zero counts only if its width is under a fifth of its energy, and this one's width is 0.54 eV. The lowest zero that is sharp, or has little loss, is the plasmon at 16.04 eV.", "Up to 8 eV, the mean ε₂ of the transitions between bands has local peaks of 11 at 3.2 eV and 8.3 at 5.4 eV. For light polarised in the direction in which the crystal conducts best, the ε₂ of the transitions between bands is already over 1 at 0.3 eV, the lowest energy that is looked at, so no onset is given. A clear window, in which it stays under 1 just above the plasmon, is looked for only where the plasmon lies under 5 eV.", "At 633 nm, depending on the polarisation, the reflectance runs from 23 to 30%, a contrast of 7 points.", "Between 0.5 and 5 eV, a small sphere of it in water absorbs with its most prominent peak at 1.26 eV, where its cross-section for each volume is 13 μm² per μm³ and ε is −2.8 + 4.8i for the polarisation that absorbs most. By 5 eV that cross-section has risen further, to 38. The sphere's plasmon needs ε₁ near −3.5 and a small ε₂.", "From 6.10 eV to 7.37 eV, ε₁ is negative for one polarisation and positive for another, and that is the widest of several such stretches. But to count as hyperbolic it has to be larger in size than ε₂ in both, and no such range is 0.05 eV wide. Within that stretch it comes nearest at 7.07 eV, where ε is −0.69 + 6.9i at 9° from a and 0.60 + 6.1i nearly perpendicular to the ab plane.", "The remaining notes are on the crystal's structure and ground state.", "Another structure of this formula, one from Alexandria in space group C2/m, lies 23 meV per atom below the crystal."]}, "run_times": {"this_property": ["r²SCAN+rVV10 single point with independent-particle optics (12 atoms, 192 k-points, 193 bands, k·p interpolation between the k-points): 73 s on 16 vCPUs (AMD EPYC)."]}}